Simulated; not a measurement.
{"formula": "ZrTi3Ru2", "space_group": "P4/mmm", "property": "orbital make-up of the electronic states", "method": {"name": "r²SCAN, with Löwdin's projections of the states", "program": "our DFT code", "known_error": "In our tests on 61 crystals, our DFT code and VASP agreed within 0.05 eV on a centre and 1 point on a share nine times in ten, but another choice of orbitals often changes a share by 10 to 60% of itself, and typically moves a centre by 0.1 eV, or by 0.3 for an early metal's d and 0.7 for a metal's p."}, "notes": ["Our DFT code projects the states on free atoms' orbitals, made orthogonal by Löwdin's method, and our own script averages over energy, so counts and shares are approximate.", "A shell's centre is the mean energy of the middle 80% of its filled states, over all its element's atoms, and its marks are the means around their 10% and 90% points. Its count includes its share of the bonds, so a formally empty shell has one too.", "Energies are from the Fermi level, and states are counted down to −12 eV, or −17 for Zr 4d and Ti 3d. A shell may have gaps between its marks, so its centre is a mean and needn't be a level. Weight in a distant band can pull a mark far out, and the centre too.", "Densities of states are of both spins, and are converged to about 5%, except beside narrow peaks and in dips. Those at the Fermi level are averaged over about 0.1 eV, so beside a steep edge they take in its tail.", "The rest of the states lies in shells that aren't named, such as most elements' outer s, or in no orbital, as between the atoms. Most metals' empty p shells aren't projected on, so their neighbours' counts and shares take in part of that weight."], "values": {"filled_shells": {"Zr 4d": {"electrons_per_atom": 3.4, "centre_eV": -1.32, "lower_mark_eV": -3.0, "upper_mark_eV": -0.3}, "Ti 3d": {"electrons_per_atom": 2.8, "centre_eV": -2.05, "lower_mark_eV": -4.1, "upper_mark_eV": -0.3}, "Ru 4d": {"electrons_per_atom": 7.4, "centre_eV": -2.9, "lower_mark_eV": -4.3, "upper_mark_eV": -1.5}}, "states_at_the_fermi_level_per_eV_per_atom": 0.63, "mean_states_per_eV_per_atom_in_ranges_from_the_fermi_level": {"−1.5 to 0 eV": 0.86, "−0.3 to 0 eV": 0.82, "0 to 0.3 eV": 0.56, "0 to 1.5 eV": 1.12}, "shares_at_the_fermi_level_percent": {"Ti 3d": 53, "Zr 4d": 22, "Ru 4d": 9, "the rest": 16}, "states_at_the_fermi_level_per_eV_per_atom_of_its_element": {"Zr 4d": 0.83, "Ti 3d": 0.67, "Ru 4d": 0.17}}, "structure": {"cell": {"a": 3.09, "c": 10.153}, "sites": [["Zr", "1a", 0, 0, 0], ["Ti", "1d", 0.5, 0.5, 0.5], ["Ti", "2h", 0.5, 0.5, 0.202], ["Ru", "2g", 0, 0, 0.3487]], "relaxed_in": "r²SCAN", "starting_structure": "a calculated one from the Alexandria database"}, "ground_state": {"method": "r²SCAN", "program": "our DFT code", "energy_above_hull_meV_per_atom": 43, "magnetic_order": "none"}, "notes_on_the_results": {"notes": ["Within 1.5 eV of the Fermi level the density of states, per eV and atom and averaged over about 0.1 eV, is highest (2.04) at +1.35 eV. Within 1.5 eV of the Fermi level it is lowest (0.52) at +0.15 eV."]}, "run_times": {"this_property": ["Our DFT code, r²SCAN single point with density of states (6 atoms, 576 k-points, 3,087-point k-mesh for the density of states): 32 s on 4 vCPUs (AMD EPYC)."]}}